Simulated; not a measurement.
{"formula": "Ge", "space_group": "Fd-3m", "property": "point defect", "of": {"defect": "C on Ge's site", "site": ["Ge", "8a", 0.125, 0.125, 0.125]}, "method": {"name": "HSE06 supercell at one k-point, with the atoms held where r²SCAN left them after a search in PBEsol, and corrected for its size", "program": "VASP 6.6.1, with our DFT code for the band gap and the permittivities, and pydefect 0.10.1 for the correction", "known_error": "This sort of defect wasn't checked systematically, but donors' levels deeper than 0.1 eV were 0.3 eV from measured ones on average, and anion vacancies' 0.5 eV."}, "notes": ["Charges from +2 to −2 were calculated, in a supercell of 68 atoms whose images lie 10.8 Å apart. There, at one mean-value k-point, away from Γ, VASP relaxed 14 defect structures with PBEsol, and then, with r²SCAN, the best at each charge that the defect held. A relaxation stops, often at its first step in the second functional, once it is predicted to gain under 4 meV more in the first or 8 meV in the second, and that gain is counted. One that runs out of steps may have up to 50 meV left. The size correction (after Kumagai and Oba) uses a static permittivity of 11.6. Of three sites it is on the one that is lowest at a charge of 0, by 0.24 and 0.60 eV in PBEsol. Its other charges were started only there, and on another site its levels may differ.", "VASP then ran HSE06 on one of the defect's structures and on the perfect cell, with the atoms held. Those are the states that were stable in r²SCAN or might become so, and the hybrid hasn't tested any other charge. The valence-band top is the perfect cell's highest level, moved by r²SCAN's step from its k-point to the true top, and the gap of 1.4 eV is HSE06's by our DFT code.", "Only the nearest neighbours are listed, so longer bonds may be left out."], "structure": {"origin_choice": 2, "cell": {"a": 15.249}, "sites": [["Ge", "8a", 0.125, 0.125, 0.125], ["Ge", "32e", 0.2169, 0.2169, 0.2169], ["Ge", "96g", 0.0674, 0.0674, 0.3704]], "relaxed_in": "r²SCAN", "starting_structure": "a calculated one from the Materials Project"}, "values": {"host_band_gap_eV": 1.42, "stable_charges": [0], "transition_levels": []}, "ground_state": {"method": "r²SCAN", "program": "our DFT code", "energy_above_hull_meV_per_atom": 45, "magnetic_order": "none"}, "notes_on_the_results": {"notes": ["The defect is neutral at every Fermi level, with no level found in the gap. No positive state was found to be stable in the gap. No negative state was found to be stable in the gap.", "Counting from the valence-band top, the study from r²SCAN's energies, in the same gap, has no level in the gap.", "At a charge of 0, it has 4 Ge at 2.08 Å, where Ge had 4 Ge at 2.43 Å.", "The remaining notes are on the crystal's structure and ground state.", "Another structure of this formula, a measured one (COD 9011999) in space group Fd-3m too but with its atoms arranged differently, lies 44 meV per atom below the crystal.", "At its size, the gap in r²SCAN is typically 20 to 40% too narrow, by our tests, and can be under half the real one."]}, "run_times": {"this_property": ["Our DFT code, r²SCAN single point (34 atoms, 16 k-points): 17 s on 4 vCPUs (AMD EPYC).", "Our DFT code, HSE06 single point with band energies (34 atoms, 16 k-points, bands at 1 k-point): 1.9 min on 32 vCPUs (AMD EPYC).", "Our DFT code, r²SCAN single point with band energies (34 atoms, 3×3×3 k-mesh, bands at 4 k-points): 10 s on 16 vCPUs (AMD EPYC).", "Our DFT code, r²SCAN DFPT Γ-point phonons, permittivity and Born charges with their ground state (34 atoms, 3×3×3 k-mesh, 4×4×4 k-mesh for the density and further k-points of its own for the field's response): 4.8 min on 16 vCPUs (AMD EPYC).", "pydefect, finite-size charge corrections, 11 runs: 2 to 3 s each on 4 vCPUs (AMD EPYC), summing to 28 s.", "Its runs, timed or not, include those on the perfect crystal, and the semilocal search for the defect's structures."]}}